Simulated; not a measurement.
{"formula": "Ba2SnGe2", "space_group": "Cmmm", "property": "plasma frequency and Fermi velocity", "method": {"name": "r²SCAN", "program": "The DFT code and BoltzTraP2 26.3.1", "known_error": "In our tests on 28 metals, its plasma frequencies missed the measured ones by 13% in the median and were mostly too high, most of all in the magnets Fe and FeSn, at 1.7 and 2.6 times the measured."}, "notes": ["BoltzTraP2 interpolated the bands from 600 irreducible k-points. The sums over the Fermi surface are at 300 K, without spin–orbit coupling. The plasma frequency is Drude's, unscreened. All electrons are taken to have one mean free path λ, which isn't calculated. Correlations that make electrons heavier are left out."], "structure": {"cell": {"a": 4.146, "b": 15.271, "c": 4.989}, "sites": [["Ba", "4i", 0, 0.1255, 0], ["Sn", "2c", 0.5, 0, 0.5], ["Ge", "4j", 0, 0.2981, 0.5]], "relaxed_in": "r²SCAN", "starting_structure": "a calculated one from the Alexandria database"}, "values": {"plasma_frequency_eV": 3.57, "rms_fermi_velocity_1e5_m_per_s": 6.77, "resistivity_times_mean_free_path_1e-16_ohm_m2": 27.4, "lowest_plasma_frequency_eV": 3.1, "highest_plasma_frequency_eV": 4.29, "resistivity_times_mean_free_path_along_best_axis_1e-16_ohm_m2": 18.9, "resistivity_times_mean_free_path_along_worst_axis_1e-16_ohm_m2": 35.6}, "ground_state": {"method": "r²SCAN", "program": "dft", "energy_above_hull_meV_per_atom": 69, "magnetic_order": "none"}, "notes_on_the_results": {"notes": ["The plasma frequency is 4.29 eV along a, 3.19 along b and 3.10 along c, with a root mean square of 3.57. On their own k-mesh, these sums have 0.34 states per eV and atom at the Fermi level.", "The resistivity times λ is 18.9 × 10⁻¹⁶ Ω m² along a, 35.3 along c and 35.6 along b, with a harmonic mean of 27.4."]}, "run_times": {"this_property": ["r²SCAN single point with band energies (5 atoms, 288 k-points, bands at 96 k-points): 16 s on 4 vCPUs (AMD EPYC).", "r²SCAN single point with band energies, 4 runs (5 atoms, 288 k-points): from 7 s (bands at 268 k-points) to 10 s (bands at 320 k-points) on 16 vCPUs (AMD EPYC), summing to 35 s.", "BoltzTraP2, band interpolation and Boltzmann transport, 3 runs (5 atoms, 4 bands): from 7 s (96 irreducible k-points) to 7 s (600 irreducible k-points) on 4 vCPUs (AMD EPYC), summing to 21 s.", "Together these used 12 vCPU-minutes."]}}